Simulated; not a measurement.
{"formula": "MgInCr4Se8", "space_group": "F-43m", "property": "lattice thermal conductivity", "of": {"temperature_K": 300}, "method": {"name": "the phonons' Boltzmann equation with three-phonon, four-phonon and isotope scattering but none by electrons or spins, and wave-like tunnelling between branches, on forces from r²SCAN", "program": "The DFT code, phono3py 4.13 and FourPhonon 1.3, with our own scripts for the force constants", "known_error": "In our test on six metals, against the lattice's part in published calculations that have the electrons' scattering, three came within 15% and three were about 2 to 4 times too high, and four carbides and nitrides that we checked for their high values were 4 to 9 times too high."}, "notes": ["The crystal is taken as perfectly ordered, and any mixing of its elements on one kind of site, as in a solid solution, would usually lower the conductivity, and greatly if their masses differ widely.", "The conductivity is a mean over directions, for the perfect lattice as it is at 0 K, whether or not that survives to this temperature.", "The force constants were fitted to the forces in 56 randomly displaced supercells, without the long-range forces of Born charges, which need a gap.", "The forces are those of the ferromagnetic state that was calculated, at 0 K. Heat that the spins carry is left out, and so is their scattering of phonons. That scattering would lower the lattice's part, above all where the spins are disordered.", "In r²SCAN the crystal has no gap, or one of under 0.1 eV. Heat that electrons carry, which is most of a good metal's, is left out, and so is their scattering of phonons. In our test, InAs, InSb and black phosphorus, whose calculated gaps are under 0.1 eV, came within 13% of their measured conductivities. Cu, TiC and θ-TaN came within 15% of the lattice's part in published calculations that have that scattering, but W was 4 times as high. Al was about 2 to 3.5 times as high as published even without it. TiN, HfN, TaC and NbC, which were checked for their high values, were 4 to 9 times as high as published lattice parts.", "The strongest bonds set the cubic forces' share, which says little of a loosely held atom.", "The carriers' medians are weighted by the heat that each mode carries, and that of the free path needn't be the product of the other two. These medians follow whichever modes still carry the heat, so more scattering can raise them.", "Branches are counted from the lowest at each wavevector.", "The phonons' mesh has 729 wavevectors, and a listed mode's share of the heat is that of all its equivalent wavevectors together. The modes nearest Γ also stand for the longer waves that the mesh misses, so their shares, and those of the lowest frequencies, depend on the mesh.", "Tunnelling between branches is in the conductivity, and is left out of the shares of the heat and of the medians.", "An element's sites are numbered in the order in which the structure lists them.", "The heat capacity and the diffusivity too are the vibrations' alone.", "The supercells' electrons are smeared by 0.2 eV, which weakens any anomaly that comes from the Fermi surface.", "Wavevectors q are in the reciprocal axes of the conventional cell.", "The remaining notes are on the crystal's structure and ground state.", "Without a U, r²SCAN can turn an insulating sulfide or selenide with moments into a metal, as r²SCAN did GaV₄S₈ in our tests, though most such metals had no gap in HSE06 either.", "r²SCAN can give a metal moments that are too large, or that the real one lacks, and can choose the wrong order."], "caution": "Some of these results are doubtful; see the notes after them.", "structure": {"cell": {"a": 10.819}, "sites": [["Mg", "4a", 0, 0, 0], ["In", "4c", 0.25, 0.25, 0.25], ["Cr", "16e", 0.6277, 0.6277, 0.6277], ["Se", "16e", 0.3897, 0.3897, 0.3897], ["Se", "16e", 0.8633, 0.8633, 0.8633]], "relaxed_in": "r²SCAN", "starting_structure": "a guess, made by putting other elements into another crystal's structure, and relaxing or resizing it with learned potentials"}, "values": {"conductivity_W_per_m_K": 6.2, "isotopically_pure_conductivity_W_per_m_K": 6.3, "conductivity_in_100_nm_grains_W_per_m_K": 3.3, "frequency_below_which_heat_is_carried_in_100_nm_grains_cm-1": {"50%": 53, "90%": 118}, "percent_of_heat_by_the_lowest_three_branches_in_100_nm_grains": 68, "lattice_thermal_diffusivity_mm2_per_s": 3.6, "isochoric_heat_capacity_MJ_per_m3_K": 1.72, "heat_carriers": {"median_free_path_nm": 85, "median_speed_km_per_s": 2.3, "median_lifetime_ps": 32, "percent_of_heat_capacity_that_carries_half_the_heat": 0.8}, "frequency_below_which_heat_is_carried_cm-1": {"50%": 43, "90%": 95}, "percent_of_heat_by_frequency_cm-1": {"0 to 20": 14, "20 to 40": 32, "40 to 60": 30, "60 to 80": 8, "80 to 100": 7, "100 to 120": 4, "over 120": 5}, "percent_of_heat_by_branch": {"1": 22, "2": 35, "3": 25, "4": 1, "5": 3, "6": 2, "7 to 42": 12}, "modes_that_carry_the_most_heat": [{"branch": 3, "at": "q = (1/9, 1/9, 1/9)", "equivalent_wavevectors": 8, "frequency_cm-1": 28, "speed_km_per_s": 4.6, "lifetime_ps": 83, "percent_of_heat": 7.7}, {"branch": 3, "at": "q = (1/3, 1/9, 1/9)", "equivalent_wavevectors": 24, "frequency_cm-1": 49, "speed_km_per_s": 4.1, "lifetime_ps": 29, "percent_of_heat": 4.3}, {"branch": 1, "at": "q = (2/9, 0, 0)", "equivalent_wavevectors": 6, "frequency_cm-1": 18, "speed_km_per_s": 2.6, "lifetime_ps": 180, "percent_of_heat": 3.6}, {"branch": 2, "at": "q = (2/9, 0, 0)", "equivalent_wavevectors": 6, "frequency_cm-1": 18, "speed_km_per_s": 2.6, "lifetime_ps": 180, "percent_of_heat": 3.6}, {"branch": 3, "at": "q = (2/9, 2/9, 0)", "equivalent_wavevectors": 12, "frequency_cm-1": 43, "speed_km_per_s": 4.1, "lifetime_ps": 40, "percent_of_heat": 3.4}, {"branch": 2, "at": "q = (1/3, 1/9, 1/9)", "equivalent_wavevectors": 24, "frequency_cm-1": 27, "speed_km_per_s": 2.3, "lifetime_ps": 66, "percent_of_heat": 3.3}, {"branch": 1, "at": "q = (1/9, 1/9, 1/9)", "equivalent_wavevectors": 8, "frequency_cm-1": 12, "speed_km_per_s": 2.0, "lifetime_ps": 180, "percent_of_heat": 3.1}, {"branch": 2, "at": "q = (1/9, 1/9, 1/9)", "equivalent_wavevectors": 8, "frequency_cm-1": 12, "speed_km_per_s": 2.0, "lifetime_ps": 180, "percent_of_heat": 3.1}], "heat_capacity_weighted_anharmonic_linewidth_percent_of_frequency": 1.0, "cubic_forces_at_classical_thermal_displacements_percent_of_harmonic": 19, "four_phonon_percent_of_heat_carrying_phonons_scattering": 5, "tunnelling_percent_of_conductivity": 3}, "ground_state": {"method": "r²SCAN", "program": "dft", "energy_above_hull_meV_per_atom": 12, "magnetic_order": "ferromagnetic"}, "notes_on_the_results": {"notes": ["Its phonons live so long that scattering by electrons, which is left out, may well dominate. So the conductivity may be several times too high, and fall too fast with temperature.", "The conductivity would be 5% higher without four-phonon scattering, and 1% lower in the relaxation-time approximation.", "Our own correction for the longest sound waves, which phono3py's mesh samples poorly, gives 12% of the conductivity.", "The grains' walls are taken to scatter every phonon. The conductivity in grains includes 0.14 W/(m K) of tunnelling, which was calculated again with the walls' scattering added to the modes' widths.", "By the fitted force constants, the lowest optical mode at Γ is 78 cm⁻¹, with 47% of its kinetic energy on In, 43% on Se (24% on Se1 and 19% on Se2) and 10% on Cr; and the lowest mode of the waves that double the cell, at L, is 44 cm⁻¹, moving the atoms mostly across the wavevector, with 67% of its kinetic energy on Se (34% on Se1 and 33% on Se2) and 22% on Cr. A mode can be low because its atoms are heavy, so these shares needn't show which atom is held most loosely.", "A separate calculation of its harmonic spectrum, by frozen waves, found no imaginary mode at its own wavevectors.", "The remaining notes are on the crystal's structure and ground state.", "The ground state's Fermi level lies about 0.8 eV above a gap of about 0.6 eV, with 1 electron between them for every 14 atoms."]}, "run_times": {"this_property": ["Drawing of randomly displaced supercells: 2 s on 4 vCPUs (AMD EPYC).", "r²SCAN single point, 60 runs (spin-polarised): from 54 s (56 atoms, 16 k-points) to 2.8 min (70 atoms, 16 k-points) on 16 vCPUs, summing to 95 min.", "phono3py and FourPhonon, phonon Boltzmann transport with three-phonon scattering and randomly sampled four-phonon processes, after a fit of force constants to given forces (14 atoms, 729 three-phonon q-points): 1.8 min on 16 vCPUs (AMD EPYC).", "Together these used 26 vCPU-hours."]}}